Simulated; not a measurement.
{"formula": "Al2O3", "space_group": "R-3c", "property": "sound speeds, the Debye temperature, and rough estimates of the thermal conductivity", "method": {"name": "Christoffel's equation for sound, starting from the crystal as relaxed in optB86b-vdW", "program": "VASP 6.6.1", "run_in": "optB86b-vdW", "by_quantity": ["Debye temperature, longitudinal speed of sound, transverse speed of sound: optB86b-vdW, from the elastic constants"], "in_general": "The elastic constants, from strained cells in the ground state's own method, give the speeds and the Debye temperature. Cahill's model gives the conductivity of a glass, and Slack's formula a rough one for the crystal, with no scattering calculated and the anharmonicity guessed from Poisson's ratio. In our test on 51 measured crystals, with r²SCAN's elastic constants, Slack's was typically off by a factor of 2.6, either way. The ground state's own program gives the stresses. Our own scripts fit the elastic constants to them, and apply the published formulas."}, "values": {"longitudinal_sound_speed_of_a_polycrystal_in_km/s": 10.66, "shear_sound_speed_of_a_polycrystal_in_km/s": 6.26, "Debye_mean_of_the_sound_speeds_in_km/s": 6.93, "highest_sound_speed_in_any_direction_in_km/s": 11.03, "lowest_sound_speed_in_any_direction_in_km/s": 5.7, "acoustic_impedance_of_a_polycrystal_in_MRayl": 41.7, "Debye_temperature_from_the_elastic_constants_in_K": 1005, "least_lattice_thermal_conductivity_at_300_K_by_Cahill's_model_in_W/(m_K)": 1.78, "lattice_thermal_conductivity_at_300_K_by_Slack's_formula_in_W/(m_K)": 47.6}, "structure": {"cell": {"a": 4.791, "c": 13.057}, "sites": [["Al", "12c", 0, 0, 0.1478], ["O", "18e", 0.3061, 0, 0.25]], "relaxed_in": "optB86b-vdW", "starting_structure": "a measured one from the Crystallography Open Database"}, "notes_on_the_results": {"notes": ["Sound, from the elastic constants by VASP's optB86b-vdW: in a polycrystal 10.66 km/s lengthwise and 6.26 in shear, from a bulk modulus of 240 GPa, a shear modulus of 153 GPa and a density of 3.91 g/cm³. Its acoustic impedance is 41.7 MRayl.", "The three waves' speeds in km/s are 10.91, 6.59 and 5.70 along a; 10.91, 6.00 and 6.00 along c. Over all directions they range from 5.70 to 11.03.", "Debye temperature: 1005 K, from a mean speed of 6.93 km/s, which is over the single crystal's directions and weights the slowest waves most.", "Cahill's model gives 1.78 W/(m K) at 300 K for the conductivity that its lattice would have as a glass, which is roughly the least that it could have.", "Slack's formula gives 48 W/(m K) at 300 K, for 10 atoms in the primitive cell and a Grüneisen parameter of 1.44, which is only guessed from Poisson's ratio, 0.24. No scattering of phonons was calculated."]}, "run_times": {"this_calculation": ["The learned potential PET-OMat, finite-difference Hessian to precondition DFT's relaxation, 4 runs (10 atoms): 9 to 10 s each on 4 vCPUs (AMD EPYC), summing to 38 s.", "VASP, optB86b-vdW relaxation in a fixed cell for the elastic constants, 4 runs (10 atoms, 6×6×6 k-mesh, 2 steps): 63 s to 1.7 min each on 16 vCPUs (AMD EPYC), summing to 5.5 min.", "Together these used 91 vCPU-minutes."]}}